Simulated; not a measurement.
{"formula": "Tl2Cd2(SO4)3", "space_group": "P2_12_12_1", "property": "electric field gradients and quadrupole couplings", "method": {"name": "r²SCAN", "program": "dft", "known_error": "In our tests on 74 crystals, 83 quadrupole couplings of various elements lay typically 10% from the measured ones, and within 25% four times in five, though small ones can be far off."}, "notes": ["The gradients are for atoms at rest. Vzz is the tensor's principal value of largest size. A coupling is the size of eQVzz/h, for the isotope's tabulated quadrupole moment Q (Stone, IAEA, INDC(NDS)-0833, 2021). A site's number counts its element's sites in the structure's order.", "Spin–orbit coupling is left out, which can move the gradients at and beside Tl. In our tests it moved some heavy elements' by next to nothing, and Bi's in Bi₂Se₃ by over half.", "We haven't compared a gradient at Tl1 and Tl2 with measurement, so the known error doesn't cover it.", "The remaining notes are on the crystal's structure and ground state.", "The gap in r²SCAN is typically 20 to 30% too narrow, by our tests.", "With spin–orbit coupling a gap in r²SCAN is usually too narrow, so it needn't be nearer the real one than the gap without."], "caution": "Some of these results are doubtful; see the notes after them.", "structure": {"cell": {"a": 10.342, "b": 10.356, "c": 10.456}, "sites": [["Tl", "4a", 0.059, 0.0373, 0.0519], ["Tl", "4a", 0.1872, 0.3292, 0.6828], ["Cd", "4a", 0.0775, 0.8972, 0.4043], ["Cd", "4a", 0.1682, 0.6856, 0.8414], ["S", "4a", 0.0265, 0.2134, 0.3732], ["S", "4a", 0.1332, 0.994, 0.7119], ["S", "4a", 0.2402, 0.381, 0.0074], ["O", "4a", 0.0067, 0.582, 0.1742], ["O", "4a", 0.0244, 0.3063, 0.2666], ["O", "4a", 0.0269, 0.0866, 0.6928], ["O", "4a", 0.0698, 0.7541, 0.0299], ["O", "4a", 0.0865, 0.8849, 0.7916], ["O", "4a", 0.1074, 0.3292, 0.9941], ["O", "4a", 0.1581, 0.2119, 0.4301], ["O", "4a", 0.171, 0.6991, 0.4291], ["O", "4a", 0.1798, 0.9436, 0.587], ["O", "4a", 0.2167, 0.6162, 0.6419], ["O", "4a", 0.2421, 0.0605, 0.7753], ["O", "4a", 0.2473, 0.515, 0.957]], "relaxed_in": "r²SCAN", "starting_structure": "a measured one from the Crystallography Open Database"}, "values": {"sites": {"Tl1": {"Vzz_1e21_V_per_m2": -5.56, "asymmetry": 0.9}, "Tl2": {"Vzz_1e21_V_per_m2": -2.14, "asymmetry": 0.45}, "Cd1": {"Vzz_1e21_V_per_m2": -3.78, "asymmetry": 0.63}, "Cd2": {"Vzz_1e21_V_per_m2": 2.32, "asymmetry": 0.59}, "S1": {"Vzz_1e21_V_per_m2": 0.28, "asymmetry": 0.3, "isotope": "33S", "quadrupole_coupling_size_MHz": 0.47, "highest_NQR_line_MHz": 0.238}, "S2": {"Vzz_1e21_V_per_m2": 0.42, "asymmetry": 0.44, "isotope": "33S", "quadrupole_coupling_size_MHz": 0.705, "highest_NQR_line_MHz": 0.363}, "S3": {"Vzz_1e21_V_per_m2": -0.55, "asymmetry": 0.5, "isotope": "33S", "quadrupole_coupling_size_MHz": 0.925, "highest_NQR_line_MHz": 0.482}, "O1": {"Vzz_1e21_V_per_m2": 13.5, "asymmetry": 0.24, "Vzz_axis": "towards a neighbouring S", "isotope": "17O", "quadrupole_coupling_size_MHz": 8.34, "highest_NQR_line_MHz": 2.47}, "O2": {"Vzz_1e21_V_per_m2": 14.1, "asymmetry": 0.05, "Vzz_axis": "towards a neighbouring S", "isotope": "17O", "quadrupole_coupling_size_MHz": 8.7, "highest_NQR_line_MHz": 2.61}, "O3": {"Vzz_1e21_V_per_m2": 14.6, "asymmetry": 0.05, "Vzz_axis": "towards a neighbouring S", "isotope": "17O", "quadrupole_coupling_size_MHz": 9.03, "highest_NQR_line_MHz": 2.71}, "O4": {"Vzz_1e21_V_per_m2": 13.7, "asymmetry": 0.06, "Vzz_axis": "towards a neighbouring S", "isotope": "17O", "quadrupole_coupling_size_MHz": 8.51, "highest_NQR_line_MHz": 2.55}, "O5": {"Vzz_1e21_V_per_m2": 13.7, "asymmetry": 0.18, "Vzz_axis": "towards a neighbouring S", "isotope": "17O", "quadrupole_coupling_size_MHz": 8.51, "highest_NQR_line_MHz": 2.54}, "O6": {"Vzz_1e21_V_per_m2": 13.6, "asymmetry": 0.16, "Vzz_axis": "towards a neighbouring S", "isotope": "17O", "quadrupole_coupling_size_MHz": 8.44, "highest_NQR_line_MHz": 2.52}, "O7": {"Vzz_1e21_V_per_m2": 13.6, "asymmetry": 0.21, "Vzz_axis": "towards a neighbouring S", "isotope": "17O", "quadrupole_coupling_size_MHz": 8.42, "highest_NQR_line_MHz": 2.5}, "O8": {"Vzz_1e21_V_per_m2": 14.2, "asymmetry": 0.02, "Vzz_axis": "towards a neighbouring S", "isotope": "17O", "quadrupole_coupling_size_MHz": 8.81, "highest_NQR_line_MHz": 2.64}, "O9": {"Vzz_1e21_V_per_m2": 13.9, "asymmetry": 0.29, "Vzz_axis": "towards a neighbouring S", "isotope": "17O", "quadrupole_coupling_size_MHz": 8.62, "highest_NQR_line_MHz": 2.55}, "O10": {"Vzz_1e21_V_per_m2": 14.8, "asymmetry": 0.08, "Vzz_axis": "towards a neighbouring S", "isotope": "17O", "quadrupole_coupling_size_MHz": 9.18, "highest_NQR_line_MHz": 2.75}, "O11": {"Vzz_1e21_V_per_m2": 14.4, "asymmetry": 0.03, "Vzz_axis": "towards a neighbouring S", "isotope": "17O", "quadrupole_coupling_size_MHz": 8.92, "highest_NQR_line_MHz": 2.67}, "O12": {"Vzz_1e21_V_per_m2": 14.4, "asymmetry": 0.1, "Vzz_axis": "towards a neighbouring S", "isotope": "17O", "quadrupole_coupling_size_MHz": 8.94, "highest_NQR_line_MHz": 2.68}}}, "ground_state": {"method": "r²SCAN", "program": "dft", "energy_above_hull_meV_per_atom": 0, "magnetic_order": "none"}, "notes_on_the_results": {"notes": ["By Löwdin's projections, O10's p orbital along the axis of Vzz holds 1.47 electrons, and the two across it 1.80 each on average; O12's p orbital along the axis of Vzz holds 1.47 electrons, and the two across it 1.80 each on average; O3's p orbital along the axis of Vzz holds 1.47 electrons, and the two across it 1.80 each on average. These counts move charge from anions to cations, so they compare only between sites with like neighbours, and to about 0.03 electron. In our tests such counts followed large changes of a gradient, but not always those of about 10%.", "Where the asymmetry is near 1, Vzz's sign and axis say little.", "The remaining notes are on the crystal's structure and ground state.", "The ground state's band edges weren't searched for again with spin–orbit coupling, so its gap with that may be too wide."]}, "run_times": {"this_property": ["r²SCAN single point with electric field gradients (76 atoms, 36 k-points): 2.0 min on 16 vCPUs (Intel Xeon).", "r²SCAN single point (76 atoms, 36 k-points): 3.7 min on 16 vCPUs (Intel Xeon).", "Together these used 90 vCPU-minutes."]}}